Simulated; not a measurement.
{"film": "amorphous In–Nb oxide (In:Nb = 5:1)", "defect": "one H in an oxygen vacancy", "series": "Single H atoms in oxygen vacancies in amorphous In–Nb oxide (In:Nb = 5:1), from site to site", "method": "Plane-wave PAW DFT in our DFT code, at the one k-point (¼, ¼, ¼) and at the film's own fixed lattice. r²SCAN found the structures, with the middle of a smooth cutoff at 330 eV in the searches and then at 540 eV. HSE06, DD-PBE0 and HISS are single points at those structures, at 510 eV. DD-PBE0 has 1/ε∞ = 0.242 of exact exchange, by the film's calculated ε∞, and HISS is a double range-separated hybrid. An even number of electrons was relaxed without spin, and then tested for a lower magnetic state in r²SCAN, but in the hybrids' single points only at saddles with a narrow gap, and where Nb has about a fifth or more of r²SCAN's highest filled level. \"HSE06, relaxed\" is no single point, but has each structure converged again in HSE06. At each charge DFT relaxed starting structures about the site, and for a full shell that stayed there a learned potential proposed more. The lowest form at the site was taken, which needn't be the lowest in the cell. Where hops were searched, it then settled, step by step, into any lower minimum that it reaches with its electrons kept, either over less than 0.2 eV or, if that minimum is no hop away, by a way no higher than its lowest hop. Values are for the settled form unless they say otherwise. No search was made for single electrons on one or two Nb ions, which r²SCAN may not hold. Only forms with the H on metal were searched, and a hydroxyl beside trapped electrons may lie lower, as one did by 1.1 eV in r²SCAN in a cell of amorphous SnO₂. Further electrons count as the defect's if a metal within 4.2 Å of the H has a good share of them, so their trap may be a new bond beside it. Some starts at −1 moved metals, an O or the H by 1 to 3 Å to make room for one, and how fast such a form arises is unknown. The learned potential followed up only the first round of those starts, and only where that gave a new or lower form. A formation energy has the Fermi level at the conduction edge, counts O from ½O₂ and H from ½H₂ at rest, and has Kumagai and Oba's correction for a charge's images. A level (q/q′) is the Fermi level at which those charges tie. Levels are counted from the same method's conduction edge in the perfect cell, with its atoms at rest, so a negative one is in the gap and a positive one in the band. That edge is at Γ, from a 2×2×2 mesh. Electrons that spread over more than a quarter of the atoms are the band's, and give no value. Atoms' shares and charges, lengths and harmonic wavenumbers are r²SCAN's. A free energy adds the ideal gas and three modes for each atom that comes or goes, and no other change in the film's vibrations or edges. To see whether the glass itself had relaxed, each full shell's form was undone, with any missing O put back in the best of up to 25 holes. A form one hop away wasn't, and may include such a gain. It's the end of one of the lowest few hops, and others may end lower. A metal counts as bonded to O and to H within 2.65 and 2.45 Å for In and 2.65 and 2.35 Å for Nb. A bond to O is broken or made if it passes that by 0.15 Å on both sides. Coordinates are in Å from the O, the vacant site, the H or the middle of two H.", "film's_making": "The film is modelled by 6 cubic and periodic cells of 160 atoms, with no surface and no hydrogen of their own. They're fully oxidised (In at +3, Nb at +5), so no cation dopes them, and they have no carriers. A learned potential cooled each from a melt, at 30 K/ps from 1,900 to 700 K, at no pressure. Its cations began mixed at random, and cells so small can't show whether they would separate. r²SCAN relaxed the cells to zero pressure, though a cube keeps a shear stress, mostly of 1 to 2 GPa, and aged them: it put a vacancy (neutral, and +2) or a proton at each O, or a hydride beside each metal atom, relaxed, undid that and relaxed again, and kept forms that were over 0.04 eV lower with no O–O or metal–metal bond. A wider search can still find lower ones. A sputtered or ALD film isn't made so, and its structure may differ.", "known_errors": "A random sample of defects was repeated, across some tens of amorphous oxides of In or Sn with various other cations. At the same structures, 34 r²SCAN levels differed in VASP by 0.03 eV, and 70 formation energies by 0.05 (root mean squares; 2 and 4% of the gap). From each method's conduction edge, 136 levels lay on average 0.53 eV higher in r²SCAN than in the RPA with G₀W₀'s edge, and 0.38 higher in HSE06 (20 and 14% of G₀W₀'s gap). DD-PBE0's and HISS's differed from the RPA's by 2 and 4% of it (root mean squares), though their gaps are 19 and 23% wider. None of those was a one-electron level, or that of a hydroxyl's own search. The following tests are of the same methods in amorphous In–Ga–Zn oxides, and not in this film. At 34 sites r²SCAN's search was repeated with twice the effort and another seed. Of their 60 forms, 49 kept their energy within 0.05 eV. Seven came out lower, by up to 0.4 eV (about 30% of r²SCAN's gap), and four higher, by up to 0.75. Forms in five compositions were relaxed again in cells eight times as large, in r²SCAN at the lower cutoff and with no new search. Some bare vacancies then gave their electrons to the band, and fell by 0.4 to 1.5 eV (30% of r²SCAN's gap or more), so the small cell can hold forms that a film wouldn't. They were all three neutral ones whose filled level lay within 0.3 eV of the conduction edge, three of 13 from there to 0.7, and seven of nine at +1 within 0.6, but none of 13 deeper forms. With electrons kept at the defect, 39 levels moved by 0.05 eV (root mean square; 4% of that gap), and 81 formation energies by 0.06, but 20 others, in which more than five atoms move over 0.5 Å, by 0.18 (15%). Those tests were made before starts that rearrange the film were added at −1. With about twice the starts, that form's energy then stayed within 0.05 eV at 11 of 16 sites, fell at two, by up to 0.7 eV (about half of r²SCAN's gap), and rose at three, by up to 0.5. In cells eight times as large, 20 forms with two electrons trapped beside one H were relaxed again too. Five of the nine whose filled level lay over r²SCAN's conduction edge or within 0.3 eV of it gave them to the band, but none of 11 deeper ones. With their electrons kept, their levels moved by 0.05 eV (root mean square; 3% of r²SCAN's gap).", "lab_check": "Nothing that this method gives for defects in this film has been checked against measurements. Against six measured amorphous oxides with Sn or Mg, HSE06's gaps were on average 31% too narrow, and HISS's and DD-PBE0's 12 and 15% off (root mean squares). What follows is of the same method in oxides of In, Ga and Zn alone. We found no measured thermodynamic level or formation energy of this defect in an amorphous film, so those and their trends with composition are unchecked. In crystalline ZnO, r²SCAN makes H on an O site a shallow donor, as is observed. Five of hydrogen's harmonic wavenumbers in crystalline ZnO and In₂O₃ were 5.3% from measured ones in r²SCAN (root mean square, with the stretches' anharmonicity taken out), which just misses our bar of 5%. This defect's two were 8% low and 5% high. HSE06's gap of amorphous InGaZnO₄ is 21% under measured ones, and DD-PBE0's and HISS's are 8 to 9% over.", "cell": {"atoms": "In50 Nb10 O100", "side_Å": 12.79, "film's_density_g/cm³": 6.45}, "site": "cell 5, site 90 (In4), an O that was chosen at random, apart from its cell's others", "that_O_in_the_perfect_film": {"its_metals_(and_how_many_O_each_has)": "In at 2.06 Å (5 O), In at 2.22 Å (5 O), In at 2.23 Å (5 O), In at 2.25 Å (6 O)", "Bader_charge_e": -1.26, "electron's_potential_energy_over_the_mean_at_O_eV": -0.26, "atoms_within_3.5_Å_xyz": "O 0.00 0.00 0.00; In 0.17 1.87 -0.86; In -1.94 -0.64 -0.86; In -0.15 0.71 2.10; In 0.95 -1.75 -1.05; O 0.53 -2.51 0.81; O -0.61 -1.01 -2.56; O -2.36 -1.19 1.12; O -0.91 2.52 1.19; O -2.46 1.31 -0.91; O 1.73 1.48 2.11; O 2.62 -0.82 -1.81; O 2.24 2.18 -1.04; O 0.15 -1.18 3.23"}, "cell's_gap_eV": {"r²SCAN": 1.86, "HSE06": 2.85, "DD-PBE0": 3.49, "HISS": 3.79, "HSE06, relaxed": 2.92}, "calculated_static_permittivity_in_the_correction": 19.2, "charges": [{"charge": "+1", "starting_structures": "26", "hydrogen_is": "H on metal", "hydrogen": [{"nearest_O_Å": 2.6, "its_metals": "In at 1.73 Å (3 O), In at 2.36 Å (5 O)", "Bader_charge_e": -0.36}], "from_the_chosen_site_Å": 0.22, "film's_change": {"furthest_move": "In by 1.42 Å", "move_over_0.5_Å": "1 In and 1 O", "bonds_broken": "2 In–O", "bonds_made": "3 In–O"}, "atoms_within_3.5_Å_xyz": "H 0.00 0.00 0.00; In 0.16 1.57 -0.71; In 0.76 -1.93 -1.12; O 0.30 -2.46 0.79; In -2.47 -0.72 -1.07; O -0.85 -1.11 -2.42; O -2.53 1.26 -0.70; O -2.60 -1.32 0.95; O 1.63 1.41 2.18; O 2.43 -0.90 -1.73; O 2.14 2.13 -0.95; O 0.33 1.78 -2.86", "H's_wavenumbers_cm⁻¹": [1708, 604, 571], "formation_energy_eV": {"r²SCAN": 3.12, "HSE06": 3.13, "DD-PBE0": 3.42, "HISS": 3.73, "HSE06, relaxed": 3.14}, "of_which_the_images'_correction_in_r²SCAN_eV": 0.04, "a_lower_form_one_hop_away": {"hop": "from H on metal to a hydroxyl", "barrier_in_r²SCAN_eV": 0.78, "formation_energy_eV": {"r²SCAN": 2.13, "HSE06": 1.99, "DD-PBE0": 2.28, "HISS": 2.66, "HSE06, relaxed": 2.02}}, "to_add_for_a_free_energy_eV": {"note": "Those two gases can't be in equilibrium together. In H₂, water sets a far lower potential for O, which wasn't calculated."}}, {"charge": "0", "starting_structures": "9, of which 9 gave electrons to the conduction band", "no_form": "r²SCAN found none here, and the hybrids weren't tried."}, {"charge": "−1", "starting_structures": "65, of which 32 gave electrons to the conduction band and 7 went to another place or bonding", "hydrogen_is": "H on metal", "hydrogen": [{"nearest_O_Å": 2.278, "its_metals": "In at 1.73 Å (4 O), In at 2.40 Å (5 O)", "Bader_charge_e": -0.4}], "trapped_electrons": {"of_the_highest_filled_level": "In with 3 O has 25% (and gains 0.81 e), In with 4 O has 12% (and gains 0.38 e)", "closest_of_those_metals": "In–In at 2.88 Å, against 3.70 in the perfect film"}, "from_the_chosen_site_Å": 1.83, "film's_change": {"furthest_move": "O by 0.79 Å", "move_over_0.5_Å": "3 O and 3 In", "bonds_broken": "3 In–O", "bonds_made": "3 In–O"}, "atoms_within_3.5_Å_xyz": "H 0.00 0.00 0.00; In 0.95 1.08 0.96; O -1.35 -1.68 -0.74; In 0.12 -2.28 0.73; O 1.31 -1.11 2.09; O -1.52 1.28 -2.11; O -0.27 1.28 2.65; O 1.78 -2.29 -0.58; O 0.02 2.98 0.41; In -1.24 -0.60 -2.69; O -2.91 0.99 0.62; In -1.89 2.48 -0.37; In 1.70 1.41 -2.32; O 2.90 1.56 0.75; In -3.31 -0.99 -0.01; In 1.98 -1.46 -2.47", "H's_wavenumbers_cm⁻¹": [1805, 615, 484], "trapped_electrons'_Kohn–Sham_level_eV": {"r²SCAN": -0.85, "HSE06": -1.4, "DD-PBE0": -2.03, "HISS": -1.93, "HSE06, relaxed": -1.44}, "formation_energy_eV": {"r²SCAN": 4.19, "HSE06": 3.85, "DD-PBE0": 3.55, "HISS": 3.88, "HSE06, relaxed": 3.85}, "of_which_the_images'_correction_in_r²SCAN_eV": 0.06, "to_add_for_a_free_energy_eV": {"note": "Those two gases can't be in equilibrium together. In H₂, water sets a far lower potential for O, which wasn't calculated."}}], "level_(+1/−1)_from_the_conduction_edge_eV": {"r²SCAN": 0.53, "HSE06": 0.36, "DD-PBE0": 0.07, "HISS": 0.08, "HSE06, relaxed": 0.35}, "that_level_with_the_lower_forms_one_hop_away_eV": {"r²SCAN": 1.03, "HSE06": 0.93, "DD-PBE0": 0.64, "HISS": 0.61, "HSE06, relaxed": 0.92}, "stable_charge_at_the_conduction_edge,_before_any_hop": {"r²SCAN": "+1", "HSE06": "+1", "DD-PBE0": "+1", "HISS": "+1", "HSE06, relaxed": "+1"}, "those_methods_agree_on_it": true, "formation_energy_of_this_site's_vacancy_with_no_H,_before_any_settling_elsewhere,_by_charge_eV": {"+2": {"r²SCAN": 3.14, "HSE06": 3.24, "DD-PBE0": 3.83, "HISS": 4.24, "HSE06, relaxed": 3.29}, "0": {"r²SCAN": 3.23, "HSE06": 2.94, "DD-PBE0": 2.94, "HISS": 3.27, "HSE06, relaxed": 2.92}}, "energy_of_filling_it_from_H₂,_for_each_H,_with_electrons_at_the_conduction_edge_eV": {"from charge 0 to +1": {"r²SCAN": -0.11, "HSE06": 0.2, "DD-PBE0": 0.48, "HISS": 0.46, "HSE06, relaxed": 0.22}, "from charge +2 to +1": {"r²SCAN": -0.01, "HSE06": -0.11, "DD-PBE0": -0.41, "HISS": -0.51, "HSE06, relaxed": -0.15}}, "notes": ["At charge −1, a start in which the vacancy or its H went to another place or bonding lay 0.2 eV lower in the search."], "note_on_the_runs": "A run of rough relaxations has up to four, with the time of all and the steps of the longest.", "run_times": ["rough r²SCAN relaxations of a search, in our DFT code, 49 runs (160 atoms): 65 to 1,942 s each on 4 vCPUs (AMD EPYC, AMD EPYC 9755, Intel Xeon).", "relaxations with a learned potential, and not DFT, 2 runs (160 atoms): 4 to 8 s each on one shared H100.", "r²SCAN relaxation and single point, in our DFT code, 3 runs (160 atoms): 456 to 906 s each on 8 vCPUs (Intel Xeon).", "single points in HSE06, DD-PBE0, HISS, with the search for lower states, in our DFT code, 3 runs (160 atoms): 42 to 63 s each on one H100.", "HSE06 relaxation and single point, in our DFT code, 3 runs (160 atoms): 22 to 32 s each on one H100.", "r²SCAN force constants by finite differences, in our DFT code, 3 runs (160 atoms): 215 to 406 s each on 8 vCPUs (AMD EPYC, Intel Xeon).", "the molecule O₂ in each method, in our DFT code (2 atoms): 290 s on 8 vCPUs (AMD EPYC).", "the molecule H₂ in each method, in our DFT code (2 atoms): 97 s on 8 vCPUs (AMD EPYC).", "single points in r²SCAN, HSE06, DD-PBE0, HISS, with the search for lower states, in our DFT code (160 atoms): 129 s on one H100.", "single points in HSE06, with the search for lower states, in our DFT code (160 atoms): 37 s on one H100."]}